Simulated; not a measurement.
{"formula": "NiRh5Zn4", "space_group": "P4/mmm", "property": "magnetic moments under pressure", "method": {"name": "r²SCAN, from cells of slightly less and more volume with the shape and atoms relaxed, at 0 K", "program": "dft", "known_error": "In our tests of r²SCAN on three strongly magnetic metals, the net moment's fall with pressure was within 12% of the measured one in two of them, but three times too small in YFe₂, and in 29 crystals whose d ln m/d ln V was 1 or more, another meta-GGA found no magnetic order in half, and typically differed by a factor of two in the rest."}, "notes": ["The remaining notes are on the crystal's structure and ground state.", "r²SCAN can give a metal moments that are too large, or that the real one lacks, and can choose the wrong order."], "caution": "The crystal's structure or ground state is in some doubt; see the notes after the results.", "structure": {"cell": {"a": 2.976, "c": 14.863}, "sites": [["Ni", "1a", 0, 0, 0], ["Rh", "1d", 0.5, 0.5, 0.5], ["Rh", "2h", 0.5, 0.5, 0.0957], ["Rh", "2h", 0.5, 0.5, 0.2979], ["Zn", "2g", 0, 0, 0.1981], ["Zn", "2g", 0, 0, 0.3992]], "relaxed_in": "r²SCAN", "starting_structure": "a calculated one from the Alexandria database"}, "values": {"log_moment_slope_with_log_volume": 1.01, "hydrostatic_bulk_modulus_GPa": 199}, "ground_state": {"method": "r²SCAN", "program": "dft", "energy_above_hull_meV_per_atom": 19, "magnetic_order": "ferromagnetic", "kind_of_order_is_decided_in_this_method": false}, "notes_on_the_results": {"notes": ["With 2% less and more volume (steps of 0.02 in ln V), and the shape and atoms relaxed, in the same magnetic order, the pressure changes by +4.17 and −3.77 GPa, which is a bulk modulus of 199 GPa. Each 1% of volume changes a by 0.33% and c by 0.33%.", "The integral of the spin density's size, which is 0.30 μB per atom, changes by −2.04% when squeezed and by +2.02% when stretched, so d ln m/d ln V is 1.01. The net moment changes by −0.035 and +0.035 μB per formula unit.", "The remaining notes are on the crystal's structure and ground state.", "The magnetic order is undecided, since the lowest states are too close to rank with confidence."]}, "run_times": {"this_property": ["r²SCAN relaxation in a fixed cell, 5 runs (10 atoms, 676 k-points, spin-polarised): from 24 s (1 step) to 54 s (3 steps) on 16 vCPUs (Intel Xeon), summing to 3.2 min."]}}